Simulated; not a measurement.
{"formula": "RuIrCu", "space_group": "P4/nmm", "property": "Mössbauer parameters", "of": {"nucleus": "193Ir"}, "method": {"name": "r²SCAN", "program": "dft", "known_error": "These runs use's own PAW data, which differ from the ground state's."}, "notes": ["Spin–orbit coupling is left out, which can move the gradients at and beside Ir. In our tests it moved some heavy elements' by next to nothing, and Bi's in Bi₂Se₃ by over half."], "values": {"sites": {"Ir": {"isomer_shift_mm_per_s": 0.58, "quadrupole_splitting_mm_per_s": 1.09, "Vzz_1e21_V_per_m2": 7.05, "asymmetry": 0, "Vzz_axis": "along c"}}}, "structure": {"origin_choice": 2, "cell": {"a": 2.696, "c": 10.866}, "sites": [["Ru", "2c", 0.25, 0.25, 0.0914], ["Ir", "2c", 0.25, 0.25, 0.7424], ["Cu", "2c", 0.25, 0.25, 0.4262]], "relaxed_in": "r²SCAN", "starting_structure": "a calculated one from the Alexandria database"}, "ground_state": {"method": "r²SCAN", "program": "dft", "energy_above_hull_meV_per_atom": 77, "magnetic_order": "none"}, "notes_on_the_results": {"notes": ["The parameters are for atoms at rest. Velocities are for the γ ray of 73 keV. The splitting has the sign of eQVzz, for the ground level's tabulated quadrupole moment Q of +751 mb (Stone, IAEA, INDC(NDS)-0833, 2021).", "By Löwdin's projections in the DFT code, Ir's d orbitals hold 7.93 electrons, and dxy + dx²−y² − (dxz + dyz)/2 − dz² is −0.07, with z along the axis of Vzz. These counts move charge from anions to cations, so they compare only between sites with like neighbours, and to about 0.03 electron. A positive imbalance makes Vzz more positive, but uneven p orbitals, which aren't counted, often outweigh it.", "The isomer shift is against Ir metal, from the density at the nucleus by a straight line that is fitted to the measured shifts of 7 sites. So few sites make the known error itself unsure, and five of them are complex ions, which we calculated in salts of our own choice."]}, "run_times": {"this_property": ["r²SCAN single point with electric field gradients (6 atoms, 4,840 k-points): 60 s on 4 vCPUs (Intel Xeon).", "r²SCAN single point with electric field gradients on a coarser k-mesh as a check (6 atoms, 2,312 k-points): 36 s on 4 vCPUs (Intel Xeon).", "r²SCAN single point (6 atoms, 1,176 k-points): 29 s on 4 vCPUs (Intel Xeon).", "Together these used 8.3 vCPU-minutes."]}}